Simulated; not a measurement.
{"formula": "CoNi8Ir2", "space_group": "C2/m", "property": "Bader charges", "method": {"name": "r²SCAN, with Bader's analysis of the density", "program": "our DFT code", "known_error": "In our tests on over 100 crystals, our DFT code's and VASP's mean charges of an element differed by 0.01 e in the median, and by about 0.3 e at most, in perchlorates, where our DFT code's match a calculation with all the electrons."}, "notes": ["Sites are numbered by element in the order of the structure's list, and are given only where an element's atoms differ by 0.05 e or more.", "A Bader charge is not an oxidation state: in a salt it's usually smaller, and in an alloy it also counts how the atoms share the space.", "Our own script averages the atoms' charges, and gives any maximum of the density on a bond between two like atoms of a non-metal or metalloid to those atoms.", "Electrons between the atoms, as in an electride, count as an atom's unless the density has a maximum there.", "The values leave out spin–orbit coupling.", "The remaining notes are on the crystal's structure and ground state.", "r²SCAN puts the magnetic metals Cr, Fe and Co too low in energy beside many of their compounds, so one that has been made can seem unstable, most of all where that element is among its competing phases.", "r²SCAN can give a metal moments that are too large, or that the real one lacks, and can choose the wrong order."], "structure": {"cell": {"a": 12.852, "b": 3.561, "c": 5.675, "beta": 105.82}, "sites": [["Co", "2a", 0, 0, 0], ["Ni", "4i", 0.0864, 0, 0.4469], ["Ni", "4i", 0.1793, 0, 0.915], ["Ni", "4i", 0.3696, 0, 0.8233], ["Ni", "4i", 0.455, 0, 0.2709], ["Ir", "4i", 0.2755, 0, 0.3594]], "relaxed_in": "r²SCAN", "starting_structure": "a calculated one from the Alexandria database"}, "values": {"mean_charges_e": {"Co": 0.24, "Ni": 0.07, "Ir": -0.41}, "charges_of_unlike_sites_e": {"Ni1": 0.1, "Ni2": 0.1, "Ni3": 0.08, "Ni4": 0.01}, "mean_basin_volumes_Å3": {"Co": 10.6, "Ni": 10.4, "Ir": 15.5}}, "ground_state": {"method": "r²SCAN", "program": "our DFT code", "energy_above_hull_meV_per_atom": 27, "magnetic_order": "ferromagnetic"}, "run_times": {"this_property": ["Our DFT code, r²SCAN single point with Bader charges (11 atoms, 800 k-points, spin-polarised): 2.0 min on 16 vCPUs (AMD EPYC)."]}}